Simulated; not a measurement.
{"series": "on α-cristobalite SiO₂(101) with 4.9 single silanols per nm²: first LaL₃ binds at O–H and loses L as HL; and in this step H₂O replaces the grafted group's L with OH, releasing HL", "what_changes": "the ligand L", "about": "These values are gathered from the members' own records, and the series may have further members that aren't given here. A pair of members is compared in the methods that have both. The methods disagree on it if two put it in opposite orders, each by more than any stated margin, and it's otherwise too close to tell if one is within that margin. Signs are counted likewise. A percentage is null where the mean size is within the margin. Agreement between methods doesn't show that they're right.", "quantities": [{"quantity": "the barrier from the lowest earlier minimum on the surface to the saddle, in eV", "methods_and_checks": [{"for": ["Cp"], "about": "Plane-wave PAW DFT on slabs in VASP 6.6.1, with no zero-point terms. A learned potential proposed the structures, r²SCAN+rVV10 converged them, and any other method is a single point on those. This sort of step missed our check against measurements. Against 4 measured apparent activation energies, of silanes with silica's OH and of water with Al–CH₃, with zero-point terms added, r²SCAN+rVV10 was off by 0.27 eV on average (31% of their mean size), and too low in 2. On the same structures the error was 0.26 eV (30%) in HSE06-D3(BJ), 0.28 eV (33%) in rev-vdW-DF2, 0.48 eV (56%) in RPBE. Of 5 differences over 0.3 eV between those cases, r²SCAN+rVV10 had the right sign in 3, and was off by 0.45 eV (55%) on average. One reference was measured in supercritical CO₂, and one is our slope through two measured rates. No barrier of a metal precursor, or on a nitride, was checked. As a rough test of energies, one molecule's ligand exchanges in r²SCAN+rVV10 released this share of a whole cycle's measured heat, which includes the film's condensation: 72% for Al₂O₃. These checks, and any counts of repeated searches, are from calculations in our DFT code, another code. On our DFT code's structures for 81 cases, VASP's barriers and energies differed from that code's by a mean 0.016 eV in r²SCAN+rVV10 (1.4% of their mean size), by 0.009 eV or less in HSE06-D3(BJ) and RPBE (under 1%), and by 0.031 eV in rev-vdW-DF2 (3%). In the 38 quickest of 64 cases that were repeated whole, r²SCAN+rVV10's values differed by a median 0.013 eV (1%). But three of those searches ended with another path or site, and had values up to fourfold, or 1.5 eV, apart. RPBE has no dispersion term, so can put a state that dispersion binds, as it does a large adsorbed molecule, far too high. The methods' agreement is therefore also counted without it."}, {"for": ["iPrCp"], "about": "Plane-wave PAW DFT on slabs in VASP 6.6.1, with no zero-point terms. A learned potential proposed the structures, r²SCAN+rVV10 converged them, and any other method is a single point on those. This sort of step missed our check against measurements. Against 4 measured apparent activation energies, of silanes with silica's OH and of water with Al–CH₃, with zero-point terms added, r²SCAN+rVV10 was off by 0.27 eV on average (31% of their mean size), and too low in 2. On the same structures the error was 0.26 eV (30%) in HSE06-D3(BJ), 0.28 eV (33%) in rev-vdW-DF2, 0.48 eV (56%) in RPBE. Of 5 differences over 0.3 eV between those cases, r²SCAN+rVV10 had the right sign in 3, and was off by 0.45 eV (55%) on average. One reference was measured in supercritical CO₂, and one is our slope through two measured rates. No barrier of a metal precursor, or on a nitride, was checked. As a rough test of energies, one molecule's ligand exchanges in r²SCAN+rVV10 released this share of a whole cycle's measured heat, which includes the film's condensation: 72% for Al₂O₃. These checks, and any counts of repeated searches, are from calculations in our DFT code, another code. On our DFT code's structures for 81 cases, VASP's barriers and energies differed from that code's by a mean 0.016 eV in r²SCAN+rVV10 (1.4% of their mean size), by 0.009 eV or less in HSE06-D3(BJ) and RPBE (under 1%), and by 0.031 eV in rev-vdW-DF2 (3%). In the 38 quickest of 64 cases that were repeated whole, r²SCAN+rVV10's values differed by a median 0.013 eV (1%). But three of those searches ended with another path or site, and had values up to fourfold, or 1.5 eV, apart. RPBE has no dispersion term, so can put a state that dispersion binds, as it does a large adsorbed molecule, far too high. The methods' agreement is therefore also counted without it. A value “on a cluster” is a hybrid's on the slab, corrected to the named method on a cluster that is cut from it, and so isn't independent of that hybrid's."}], "members": [{"member": "Cp", "note": "Its own record lists a doubt.", "r²SCAN+rVV10": 1.06, "HSE06-D3(BJ)": 1.12, "rev-vdW-DF2": 0.96, "RPBE": 0.84}, {"member": "iPrCp", "note": "Its own record lists a doubt. Its saddle is very loose, or another motion's.", "r²SCAN+rVV10": 0.88, "HSE06-D3(BJ)": 0.83, "rev-vdW-DF2": 0.79, "RPBE": 0.79, "ωB97M-V on a cluster": 0.92}], "agreement": {"margin": 0.03, "all methods but RPBE and ωB97M-V on a cluster": {"on_each_member's_sign": {"agree": 2, "disagree": 0}, "on_each_pair's_order": {"agree": 1, "disagree": 0}}, "all methods": {"on_each_member's_sign": {"agree": 2, "disagree": 0}, "on_each_pair's_order": {"agree": 1, "disagree": 0}}, "HSE06-D3(BJ) against r²SCAN+rVV10": {"on_each_member's_sign": {"agree": 2, "disagree": 0}, "on_each_pair's_order": {"agree": 1, "disagree": 0}, "mean_difference": 0.005, "mean_absolute_difference_as_percent_of_the_mean_size": 5.7, "mean_absolute_difference_in_changes_between_members_as_percent_of_their_mean_size": 61.1}, "rev-vdW-DF2 against r²SCAN+rVV10": {"on_each_member's_sign": {"agree": 2, "disagree": 0}, "on_each_pair's_order": {"agree": 1, "disagree": 0}, "mean_difference": -0.095, "mean_absolute_difference_as_percent_of_the_mean_size": 9.8, "mean_absolute_difference_in_changes_between_members_as_percent_of_their_mean_size": 5.6}, "RPBE against r²SCAN+rVV10": {"on_each_member's_sign": {"agree": 2, "disagree": 0}, "on_each_pair's_order": {"agree": 1, "disagree": 0}, "mean_difference": -0.155, "mean_absolute_difference_as_percent_of_the_mean_size": 16.0, "mean_absolute_difference_in_changes_between_members_as_percent_of_their_mean_size": 72.2}}}, {"quantity": "the largest rise on the whole way from the reactants to the products, any desorption included, in eV", "methods_and_checks": [{"for": ["Cp"], "about": "Plane-wave PAW DFT on slabs in VASP 6.6.1, with no zero-point terms. A learned potential proposed the structures, r²SCAN+rVV10 converged them, and any other method is a single point on those. This sort of step missed our check against measurements. Against 4 measured apparent activation energies, of silanes with silica's OH and of water with Al–CH₃, with zero-point terms added, r²SCAN+rVV10 was off by 0.27 eV on average (31% of their mean size), and too low in 2. On the same structures the error was 0.26 eV (30%) in HSE06-D3(BJ), 0.28 eV (33%) in rev-vdW-DF2, 0.48 eV (56%) in RPBE. Of 5 differences over 0.3 eV between those cases, r²SCAN+rVV10 had the right sign in 3, and was off by 0.45 eV (55%) on average. One reference was measured in supercritical CO₂, and one is our slope through two measured rates. No barrier of a metal precursor, or on a nitride, was checked. As a rough test of energies, one molecule's ligand exchanges in r²SCAN+rVV10 released this share of a whole cycle's measured heat, which includes the film's condensation: 72% for Al₂O₃. These checks, and any counts of repeated searches, are from calculations in our DFT code, another code. On our DFT code's structures for 81 cases, VASP's barriers and energies differed from that code's by a mean 0.016 eV in r²SCAN+rVV10 (1.4% of their mean size), by 0.009 eV or less in HSE06-D3(BJ) and RPBE (under 1%), and by 0.031 eV in rev-vdW-DF2 (3%). In the 38 quickest of 64 cases that were repeated whole, r²SCAN+rVV10's values differed by a median 0.013 eV (1%). But three of those searches ended with another path or site, and had values up to fourfold, or 1.5 eV, apart. RPBE has no dispersion term, so can put a state that dispersion binds, as it does a large adsorbed molecule, far too high. The methods' agreement is therefore also counted without it."}, {"for": ["iPrCp"], "about": "Plane-wave PAW DFT on slabs in VASP 6.6.1, with no zero-point terms. A learned potential proposed the structures, r²SCAN+rVV10 converged them, and any other method is a single point on those. This sort of step missed our check against measurements. Against 4 measured apparent activation energies, of silanes with silica's OH and of water with Al–CH₃, with zero-point terms added, r²SCAN+rVV10 was off by 0.27 eV on average (31% of their mean size), and too low in 2. On the same structures the error was 0.26 eV (30%) in HSE06-D3(BJ), 0.28 eV (33%) in rev-vdW-DF2, 0.48 eV (56%) in RPBE. Of 5 differences over 0.3 eV between those cases, r²SCAN+rVV10 had the right sign in 3, and was off by 0.45 eV (55%) on average. One reference was measured in supercritical CO₂, and one is our slope through two measured rates. No barrier of a metal precursor, or on a nitride, was checked. As a rough test of energies, one molecule's ligand exchanges in r²SCAN+rVV10 released this share of a whole cycle's measured heat, which includes the film's condensation: 72% for Al₂O₃. These checks, and any counts of repeated searches, are from calculations in our DFT code, another code. On our DFT code's structures for 81 cases, VASP's barriers and energies differed from that code's by a mean 0.016 eV in r²SCAN+rVV10 (1.4% of their mean size), by 0.009 eV or less in HSE06-D3(BJ) and RPBE (under 1%), and by 0.031 eV in rev-vdW-DF2 (3%). In the 38 quickest of 64 cases that were repeated whole, r²SCAN+rVV10's values differed by a median 0.013 eV (1%). But three of those searches ended with another path or site, and had values up to fourfold, or 1.5 eV, apart. RPBE has no dispersion term, so can put a state that dispersion binds, as it does a large adsorbed molecule, far too high. The methods' agreement is therefore also counted without it. A value “on a cluster” is a hybrid's on the slab, corrected to the named method on a cluster that is cut from it, and so isn't independent of that hybrid's."}], "members": [{"member": "Cp", "note": "Its own record lists a doubt.", "r²SCAN+rVV10": 1.14, "HSE06-D3(BJ)": 1.12, "rev-vdW-DF2": 0.96, "RPBE": 0.84}, {"member": "iPrCp", "note": "Its own record lists a doubt.", "r²SCAN+rVV10": 1.28, "HSE06-D3(BJ)": 1.24, "rev-vdW-DF2": 1.11, "RPBE": 0.79, "ωB97M-V on a cluster": 1.22}], "agreement": {"margin": 0.03, "all methods but RPBE and ωB97M-V on a cluster": {"on_each_member's_sign": {"agree": 2, "disagree": 0}, "on_each_pair's_order": {"agree": 1, "disagree": 0}}, "all methods": {"on_each_member's_sign": {"agree": 2, "disagree": 0}, "on_each_pair's_order": {"agree": 0, "disagree": 1}}, "HSE06-D3(BJ) against r²SCAN+rVV10": {"on_each_member's_sign": {"agree": 2, "disagree": 0}, "on_each_pair's_order": {"agree": 1, "disagree": 0}, "mean_difference": -0.03, "mean_absolute_difference_as_percent_of_the_mean_size": 2.5, "mean_absolute_difference_in_changes_between_members_as_percent_of_their_mean_size": 14.3}, "rev-vdW-DF2 against r²SCAN+rVV10": {"on_each_member's_sign": {"agree": 2, "disagree": 0}, "on_each_pair's_order": {"agree": 1, "disagree": 0}, "mean_difference": -0.175, "mean_absolute_difference_as_percent_of_the_mean_size": 14.5, "mean_absolute_difference_in_changes_between_members_as_percent_of_their_mean_size": 7.1}, "RPBE against r²SCAN+rVV10": {"on_each_member's_sign": {"agree": 2, "disagree": 0}, "on_each_pair's_order": {"agree": 0, "disagree": 1}, "mean_difference": -0.395, "mean_absolute_difference_as_percent_of_the_mean_size": 32.6, "mean_absolute_difference_in_changes_between_members_as_percent_of_their_mean_size": 135.7}}}, {"quantity": "the saddle's energy from the gas, in eV", "methods_and_checks": [{"for": ["Cp"], "about": "Plane-wave PAW DFT on slabs in VASP 6.6.1, with no zero-point terms. A learned potential proposed the structures, r²SCAN+rVV10 converged them, and any other method is a single point on those. This sort of step missed our check against measurements. Against 4 measured apparent activation energies, of silanes with silica's OH and of water with Al–CH₃, with zero-point terms added, r²SCAN+rVV10 was off by 0.27 eV on average (31% of their mean size), and too low in 2. On the same structures the error was 0.26 eV (30%) in HSE06-D3(BJ), 0.28 eV (33%) in rev-vdW-DF2, 0.48 eV (56%) in RPBE. Of 5 differences over 0.3 eV between those cases, r²SCAN+rVV10 had the right sign in 3, and was off by 0.45 eV (55%) on average. One reference was measured in supercritical CO₂, and one is our slope through two measured rates. No barrier of a metal precursor, or on a nitride, was checked. As a rough test of energies, one molecule's ligand exchanges in r²SCAN+rVV10 released this share of a whole cycle's measured heat, which includes the film's condensation: 72% for Al₂O₃. These checks, and any counts of repeated searches, are from calculations in our DFT code, another code. On our DFT code's structures for 81 cases, VASP's barriers and energies differed from that code's by a mean 0.016 eV in r²SCAN+rVV10 (1.4% of their mean size), by 0.009 eV or less in HSE06-D3(BJ) and RPBE (under 1%), and by 0.031 eV in rev-vdW-DF2 (3%). In the 38 quickest of 64 cases that were repeated whole, r²SCAN+rVV10's values differed by a median 0.013 eV (1%). But three of those searches ended with another path or site, and had values up to fourfold, or 1.5 eV, apart. RPBE has no dispersion term, so can put a state that dispersion binds, as it does a large adsorbed molecule, far too high. The methods' agreement is therefore also counted without it."}, {"for": ["iPrCp"], "about": "Plane-wave PAW DFT on slabs in VASP 6.6.1, with no zero-point terms. A learned potential proposed the structures, r²SCAN+rVV10 converged them, and any other method is a single point on those. This sort of step missed our check against measurements. Against 4 measured apparent activation energies, of silanes with silica's OH and of water with Al–CH₃, with zero-point terms added, r²SCAN+rVV10 was off by 0.27 eV on average (31% of their mean size), and too low in 2. On the same structures the error was 0.26 eV (30%) in HSE06-D3(BJ), 0.28 eV (33%) in rev-vdW-DF2, 0.48 eV (56%) in RPBE. Of 5 differences over 0.3 eV between those cases, r²SCAN+rVV10 had the right sign in 3, and was off by 0.45 eV (55%) on average. One reference was measured in supercritical CO₂, and one is our slope through two measured rates. No barrier of a metal precursor, or on a nitride, was checked. As a rough test of energies, one molecule's ligand exchanges in r²SCAN+rVV10 released this share of a whole cycle's measured heat, which includes the film's condensation: 72% for Al₂O₃. These checks, and any counts of repeated searches, are from calculations in our DFT code, another code. On our DFT code's structures for 81 cases, VASP's barriers and energies differed from that code's by a mean 0.016 eV in r²SCAN+rVV10 (1.4% of their mean size), by 0.009 eV or less in HSE06-D3(BJ) and RPBE (under 1%), and by 0.031 eV in rev-vdW-DF2 (3%). In the 38 quickest of 64 cases that were repeated whole, r²SCAN+rVV10's values differed by a median 0.013 eV (1%). But three of those searches ended with another path or site, and had values up to fourfold, or 1.5 eV, apart. RPBE has no dispersion term, so can put a state that dispersion binds, as it does a large adsorbed molecule, far too high. The methods' agreement is therefore also counted without it. A value “on a cluster” is a hybrid's on the slab, corrected to the named method on a cluster that is cut from it, and so isn't independent of that hybrid's."}], "members": [{"member": "Cp", "note": "Its own record lists a doubt.", "r²SCAN+rVV10": 0.22, "HSE06-D3(BJ)": 0.32, "rev-vdW-DF2": 0.18, "RPBE": 0.46}, {"member": "iPrCp", "note": "Its own record lists a doubt. Its saddle is very loose, or another motion's.", "r²SCAN+rVV10": 0.04, "HSE06-D3(BJ)": 0.03, "rev-vdW-DF2": -0.01, "RPBE": 0.41, "ωB97M-V on a cluster": 0.14}], "agreement": {"margin": 0.03, "all methods but RPBE and ωB97M-V on a cluster": {"on_each_member's_sign": {"agree": 1, "disagree": 0, "too_close_to_tell": 1}, "on_each_pair's_order": {"agree": 1, "disagree": 0}}, "all methods": {"on_each_member's_sign": {"agree": 1, "disagree": 0, "too_close_to_tell": 1}, "on_each_pair's_order": {"agree": 1, "disagree": 0}}, "HSE06-D3(BJ) against r²SCAN+rVV10": {"on_each_member's_sign": {"agree": 1, "disagree": 0, "too_close_to_tell": 1}, "on_each_pair's_order": {"agree": 1, "disagree": 0}, "mean_difference": 0.045, "mean_absolute_difference_as_percent_of_the_mean_size": 42.3, "mean_absolute_difference_in_changes_between_members_as_percent_of_their_mean_size": 61.1}, "rev-vdW-DF2 against r²SCAN+rVV10": {"on_each_member's_sign": {"agree": 1, "disagree": 0, "too_close_to_tell": 1}, "on_each_pair's_order": {"agree": 1, "disagree": 0}, "mean_difference": -0.045, "mean_absolute_difference_as_percent_of_the_mean_size": 34.6, "mean_absolute_difference_in_changes_between_members_as_percent_of_their_mean_size": 5.6}, "RPBE against r²SCAN+rVV10": {"on_each_member's_sign": {"agree": 2, "disagree": 0}, "on_each_pair's_order": {"agree": 1, "disagree": 0}, "mean_difference": 0.305, "mean_absolute_difference_as_percent_of_the_mean_size": 234.6, "mean_absolute_difference_in_changes_between_members_as_percent_of_their_mean_size": 72.2}}}, {"quantity": "the adsorption energy, in eV", "methods_and_checks": [{"for": ["Cp"], "about": "Plane-wave PAW DFT on slabs in VASP 6.6.1, with no zero-point terms. A learned potential proposed the structures, r²SCAN+rVV10 converged them, and any other method is a single point on those. This sort of step missed our check against measurements. Against 4 measured apparent activation energies, of silanes with silica's OH and of water with Al–CH₃, with zero-point terms added, r²SCAN+rVV10 was off by 0.27 eV on average (31% of their mean size), and too low in 2. On the same structures the error was 0.26 eV (30%) in HSE06-D3(BJ), 0.28 eV (33%) in rev-vdW-DF2, 0.48 eV (56%) in RPBE. Of 5 differences over 0.3 eV between those cases, r²SCAN+rVV10 had the right sign in 3, and was off by 0.45 eV (55%) on average. One reference was measured in supercritical CO₂, and one is our slope through two measured rates. No barrier of a metal precursor, or on a nitride, was checked. As a rough test of energies, one molecule's ligand exchanges in r²SCAN+rVV10 released this share of a whole cycle's measured heat, which includes the film's condensation: 72% for Al₂O₃. These checks, and any counts of repeated searches, are from calculations in our DFT code, another code. On our DFT code's structures for 81 cases, VASP's barriers and energies differed from that code's by a mean 0.016 eV in r²SCAN+rVV10 (1.4% of their mean size), by 0.009 eV or less in HSE06-D3(BJ) and RPBE (under 1%), and by 0.031 eV in rev-vdW-DF2 (3%). In the 38 quickest of 64 cases that were repeated whole, r²SCAN+rVV10's values differed by a median 0.013 eV (1%). But three of those searches ended with another path or site, and had values up to fourfold, or 1.5 eV, apart. RPBE has no dispersion term, so can put a state that dispersion binds, as it does a large adsorbed molecule, far too high. The methods' agreement is therefore also counted without it."}, {"for": ["iPrCp"], "about": "Plane-wave PAW DFT on slabs in VASP 6.6.1, with no zero-point terms. A learned potential proposed the structures, r²SCAN+rVV10 converged them, and any other method is a single point on those. This sort of step missed our check against measurements. Against 4 measured apparent activation energies, of silanes with silica's OH and of water with Al–CH₃, with zero-point terms added, r²SCAN+rVV10 was off by 0.27 eV on average (31% of their mean size), and too low in 2. On the same structures the error was 0.26 eV (30%) in HSE06-D3(BJ), 0.28 eV (33%) in rev-vdW-DF2, 0.48 eV (56%) in RPBE. Of 5 differences over 0.3 eV between those cases, r²SCAN+rVV10 had the right sign in 3, and was off by 0.45 eV (55%) on average. One reference was measured in supercritical CO₂, and one is our slope through two measured rates. No barrier of a metal precursor, or on a nitride, was checked. As a rough test of energies, one molecule's ligand exchanges in r²SCAN+rVV10 released this share of a whole cycle's measured heat, which includes the film's condensation: 72% for Al₂O₃. These checks, and any counts of repeated searches, are from calculations in our DFT code, another code. On our DFT code's structures for 81 cases, VASP's barriers and energies differed from that code's by a mean 0.016 eV in r²SCAN+rVV10 (1.4% of their mean size), by 0.009 eV or less in HSE06-D3(BJ) and RPBE (under 1%), and by 0.031 eV in rev-vdW-DF2 (3%). In the 38 quickest of 64 cases that were repeated whole, r²SCAN+rVV10's values differed by a median 0.013 eV (1%). But three of those searches ended with another path or site, and had values up to fourfold, or 1.5 eV, apart. RPBE has no dispersion term, so can put a state that dispersion binds, as it does a large adsorbed molecule, far too high. The methods' agreement is therefore also counted without it. A value “on a cluster” is a hybrid's on the slab, corrected to the named method on a cluster that is cut from it, and so isn't independent of that hybrid's."}], "members": [{"member": "Cp", "note": "Its own record lists a doubt.", "r²SCAN+rVV10": -0.84, "HSE06-D3(BJ)": -0.8, "rev-vdW-DF2": -0.78, "RPBE": -0.38}, {"member": "iPrCp", "note": "Its own record lists a doubt.", "r²SCAN+rVV10": -0.84, "HSE06-D3(BJ)": -0.8, "rev-vdW-DF2": -0.8, "RPBE": -0.38, "ωB97M-V on a cluster": -0.78}], "agreement": {"margin": 0.03, "all methods but RPBE and ωB97M-V on a cluster": {"on_each_member's_sign": {"agree": 2, "disagree": 0}, "on_each_pair's_order": {"agree": 0, "disagree": 0, "too_close_to_tell": 1}}, "all methods": {"on_each_member's_sign": {"agree": 2, "disagree": 0}, "on_each_pair's_order": {"agree": 0, "disagree": 0, "too_close_to_tell": 1}}, "HSE06-D3(BJ) against r²SCAN+rVV10": {"on_each_member's_sign": {"agree": 2, "disagree": 0}, "on_each_pair's_order": {"agree": 0, "disagree": 0, "too_close_to_tell": 1}, "mean_difference": 0.04, "mean_absolute_difference_as_percent_of_the_mean_size": 4.8, "mean_absolute_difference_in_changes_between_members_as_percent_of_their_mean_size": null}, "rev-vdW-DF2 against r²SCAN+rVV10": {"on_each_member's_sign": {"agree": 2, "disagree": 0}, "on_each_pair's_order": {"agree": 0, "disagree": 0, "too_close_to_tell": 1}, "mean_difference": 0.05, "mean_absolute_difference_as_percent_of_the_mean_size": 6.0, "mean_absolute_difference_in_changes_between_members_as_percent_of_their_mean_size": null}, "RPBE against r²SCAN+rVV10": {"on_each_member's_sign": {"agree": 2, "disagree": 0}, "on_each_pair's_order": {"agree": 0, "disagree": 0, "too_close_to_tell": 1}, "mean_difference": 0.46, "mean_absolute_difference_as_percent_of_the_mean_size": 54.8, "mean_absolute_difference_in_changes_between_members_as_percent_of_their_mean_size": null}}}, {"quantity": "the reaction energy, in eV", "methods_and_checks": [{"for": ["Cp"], "about": "Plane-wave PAW DFT on slabs in VASP 6.6.1, with no zero-point terms. A learned potential proposed the structures, r²SCAN+rVV10 converged them, and any other method is a single point on those. This sort of step missed our check against measurements. Against 4 measured apparent activation energies, of silanes with silica's OH and of water with Al–CH₃, with zero-point terms added, r²SCAN+rVV10 was off by 0.27 eV on average (31% of their mean size), and too low in 2. On the same structures the error was 0.26 eV (30%) in HSE06-D3(BJ), 0.28 eV (33%) in rev-vdW-DF2, 0.48 eV (56%) in RPBE. Of 5 differences over 0.3 eV between those cases, r²SCAN+rVV10 had the right sign in 3, and was off by 0.45 eV (55%) on average. One reference was measured in supercritical CO₂, and one is our slope through two measured rates. No barrier of a metal precursor, or on a nitride, was checked. As a rough test of energies, one molecule's ligand exchanges in r²SCAN+rVV10 released this share of a whole cycle's measured heat, which includes the film's condensation: 72% for Al₂O₃. These checks, and any counts of repeated searches, are from calculations in our DFT code, another code. On our DFT code's structures for 81 cases, VASP's barriers and energies differed from that code's by a mean 0.016 eV in r²SCAN+rVV10 (1.4% of their mean size), by 0.009 eV or less in HSE06-D3(BJ) and RPBE (under 1%), and by 0.031 eV in rev-vdW-DF2 (3%). In the 38 quickest of 64 cases that were repeated whole, r²SCAN+rVV10's values differed by a median 0.013 eV (1%). But three of those searches ended with another path or site, and had values up to fourfold, or 1.5 eV, apart. RPBE has no dispersion term, so can put a state that dispersion binds, as it does a large adsorbed molecule, far too high. The methods' agreement is therefore also counted without it."}, {"for": ["iPrCp"], "about": "Plane-wave PAW DFT on slabs in VASP 6.6.1, with no zero-point terms. A learned potential proposed the structures, r²SCAN+rVV10 converged them, and any other method is a single point on those. This sort of step missed our check against measurements. Against 4 measured apparent activation energies, of silanes with silica's OH and of water with Al–CH₃, with zero-point terms added, r²SCAN+rVV10 was off by 0.27 eV on average (31% of their mean size), and too low in 2. On the same structures the error was 0.26 eV (30%) in HSE06-D3(BJ), 0.28 eV (33%) in rev-vdW-DF2, 0.48 eV (56%) in RPBE. Of 5 differences over 0.3 eV between those cases, r²SCAN+rVV10 had the right sign in 3, and was off by 0.45 eV (55%) on average. One reference was measured in supercritical CO₂, and one is our slope through two measured rates. No barrier of a metal precursor, or on a nitride, was checked. As a rough test of energies, one molecule's ligand exchanges in r²SCAN+rVV10 released this share of a whole cycle's measured heat, which includes the film's condensation: 72% for Al₂O₃. These checks, and any counts of repeated searches, are from calculations in our DFT code, another code. On our DFT code's structures for 81 cases, VASP's barriers and energies differed from that code's by a mean 0.016 eV in r²SCAN+rVV10 (1.4% of their mean size), by 0.009 eV or less in HSE06-D3(BJ) and RPBE (under 1%), and by 0.031 eV in rev-vdW-DF2 (3%). In the 38 quickest of 64 cases that were repeated whole, r²SCAN+rVV10's values differed by a median 0.013 eV (1%). But three of those searches ended with another path or site, and had values up to fourfold, or 1.5 eV, apart. RPBE has no dispersion term, so can put a state that dispersion binds, as it does a large adsorbed molecule, far too high. The methods' agreement is therefore also counted without it. A value “on a cluster” is a hybrid's on the slab, corrected to the named method on a cluster that is cut from it, and so isn't independent of that hybrid's."}], "members": [{"member": "Cp", "note": "Its own record lists a doubt.", "r²SCAN+rVV10": 0.3, "HSE06-D3(BJ)": 0.31, "rev-vdW-DF2": 0.17, "RPBE": -0.24}, {"member": "iPrCp", "note": "Its own record lists a doubt.", "r²SCAN+rVV10": 0.44, "HSE06-D3(BJ)": 0.44, "rev-vdW-DF2": 0.32, "RPBE": -0.51, "ωB97M-V on a cluster": 0.44}], "agreement": {"margin": 0.03, "all methods but RPBE and ωB97M-V on a cluster": {"on_each_member's_sign": {"agree": 2, "disagree": 0}, "on_each_pair's_order": {"agree": 1, "disagree": 0}}, "all methods": {"on_each_member's_sign": {"agree": 0, "disagree": 2}, "on_each_pair's_order": {"agree": 0, "disagree": 1}}, "HSE06-D3(BJ) against r²SCAN+rVV10": {"on_each_member's_sign": {"agree": 2, "disagree": 0}, "on_each_pair's_order": {"agree": 1, "disagree": 0}, "mean_difference": 0.005, "mean_absolute_difference_as_percent_of_the_mean_size": 1.4, "mean_absolute_difference_in_changes_between_members_as_percent_of_their_mean_size": 7.1}, "rev-vdW-DF2 against r²SCAN+rVV10": {"on_each_member's_sign": {"agree": 2, "disagree": 0}, "on_each_pair's_order": {"agree": 1, "disagree": 0}, "mean_difference": -0.125, "mean_absolute_difference_as_percent_of_the_mean_size": 33.8, "mean_absolute_difference_in_changes_between_members_as_percent_of_their_mean_size": 7.1}, "RPBE against r²SCAN+rVV10": {"on_each_member's_sign": {"agree": 0, "disagree": 2}, "on_each_pair's_order": {"agree": 0, "disagree": 1}, "mean_difference": -0.745, "mean_absolute_difference_as_percent_of_the_mean_size": 201.4, "mean_absolute_difference_in_changes_between_members_as_percent_of_their_mean_size": 292.9}}}]}